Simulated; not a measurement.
{"formula": "CaSc2TiO6", "space_group": "R3", "property": "point defect", "of": {"defect": "Zr on Sc's site", "site": ["Sc", "3a", 0, 0, 0.2195]}, "method": {"name": "DD-RSH-CAM supercell at one k-point, with the atoms held where r²SCAN left them after a search in PBEsol, and corrected for its size", "program": "Our DFT code for the hybrid's energies, with VASP 6.6.1 for the search and the defect's orbitals, our DFT code for the band gap and the permittivities, and pydefect 0.10.1 for the correction", "known_error": "Seventeen donors' levels were 0.19 eV from measured ones on average, but the six deeper than 0.1 eV were 0.4 off and the worst 1.7. Those checks against measurement, and any on this hybrid's levels in the notes, took its energies from VASP, and weren't repeated with our DFT code's, which are used here."}, "notes": ["Charges from +1 to −1 were calculated, in a supercell of 60 atoms whose images lie 9.5 Å apart. There, at one mean-value k-point, away from Γ, VASP relaxed twelve defect structures with PBEsol, and then, with r²SCAN, the best at each charge that the defect held. A relaxation stops, often at its first step in the second functional, once it is predicted to gain under 4 meV more in the first or 8 meV in the second, and that gain is counted. One that runs out of steps may have up to 50 meV left. The size correction (after Kumagai and Oba) uses a static permittivity of 21 to 22 by axis. Of two sites it is on the one that is lowest at a charge of +1, by 0.13 eV in PBEsol. Its other charges were started only there, and on another site its levels may differ.", "Only the nearest neighbours are listed, so longer bonds may be left out.", "The remaining notes are on the crystal's structure and ground state.", "In a wide-gap oxide of Ti, V, Nb, Ta, Mo or W, the gap in r²SCAN is typically 0 to 15% below the measured edge of absorption, by our tests."], "caution": "Some of these results are doubtful; see the notes after them.", "values": {"host_band_gap_eV": 6.64, "stable_charges": [1, 0], "further_charges_may_be_stable": true, "transition_levels": [{"charges": "+1/0", "above_valence_band_eV": 4.72, "below_conduction_band_eV": 1.92}]}, "structure": {"cell": {"a": 5.356, "c": 14.302}, "sites": [["Ca", "3a", 0, 0, 0], ["Sc", "3a", 0, 0, 0.2195], ["Sc", "3a", 0, 0, 0.7236], ["Ti", "3a", 0, 0, 0.5177], ["O", "9b", 0.0182, 0.3345, 0.1246], ["O", "9b", 0.0786, 0.7088, 0.2828]], "relaxed_in": "r²SCAN", "starting_structure": "a calculated one from the Alexandria database"}, "ground_state": {"method": "r²SCAN", "program": "our DFT code", "energy_above_hull_meV_per_atom": 74, "magnetic_order": "none"}, "notes_on_the_results": {"notes": ["VASP then ran DD-RSH-CAM on three of the defect's structures and on the perfect cell, with the atoms held. Those are the states that were stable in r²SCAN or might become so, with any other spin that lay lowest in PBEsol but that neither of the two could hold, and the hybrid hasn't tested any other charge. The valence-band top is the perfect cell's highest level, moved by r²SCAN's step from its k-point to the true top, and the gap of 6.6 eV is DD-RSH-CAM's by our DFT code. DD-RSH-CAM's share of exact exchange falls from 100% at short range to 22% at long range, which is the inverse of the crystal's electronic permittivity, and is half way between at 0.3 Å. Where a band edge is made of d levels whose shell isn't full, DD-RSH-CAM's gap can be far too wide: by 1 to 3 eV in the monoxides from MnO to NiO (Liu et al., 2020, J. Phys.: Condens. Matter 32, 015502). In our tests it is 0.7 eV too wide in TiO₂, whose shell is empty, and in LiCoO₂, whose cobalt has no moment, it is 6.5 eV where HSE06 gives 4.2. Our DFT code then ran each of VASP's DD-RSH-CAM supercells again, with its own PAW files, starting from VASP's spins, and sought no other spin. The hybrid's energies and forces, the potentials for its size corrections and the perfect cell's levels are all our DFT code's. VASP's runs give only the shapes and heights of the defect's orbitals, which decide whether a state counts, and the atoms' shares of the spin.", "As the Fermi level rises through the gap, the defect's charge goes from +1 to 0. (+1/0) lies 4.72 eV above the valence-band top and 1.92 eV below the conduction-band bottom. No negative state was found to be stable in the gap (but no starting structure put a second electron into the first one's distortion).", "Counting from the valence-band top, the study from r²SCAN's energies, in HSE06's gap of 5.2 eV, has (+1/0) at 4.13 eV. That puts (+1/0) 1.08 eV below HSE06's conduction-band bottom. That study's energy at a charge of 0 isn't plain r²SCAN's, whose self-interaction tends to spread a carrier. The trapped electron's energy is taken from its orbital, as calculated in the same structure without that carrier.", "At a charge of +1, it has 6 O at 2.02 to 2.18 Å, where Sc had 6 O at 2.02 to 2.21 Å. At a charge of 0, with one unpaired electron and 97% of the atoms' spin on one Ti, it has 6 O at 2.01 to 2.21 Å, where Sc had 6 O at 2.02 to 2.21 Å.", "With self-interaction taken out, the study in r²SCAN traps an electron 1.08 eV from the conduction-band bottom, at a charge of 0. Methods can differ by half an eV or more on such a carrier, even on one structure.", "Where Zr has a partly filled d or f shell, its levels are less sure, since its structures and spins come from semilocal functionals, and a hybrid too can misplace such a shell. At a charge of −1 the extra electrons spread widely from each of the search's usual starting structures that settled in PBEsol, whose conduction band lies too low. A DX centre isn't ruled out."]}, "run_times": {"this_property": ["Our DFT code, r²SCAN DFPT permittivity and Born charges with their ground state (10 atoms, 98 k-points, further k-points of its own for the field's response): 5 s on 16 vCPUs (AMD EPYC).", "Our DFT code, RPA@r²SCAN dielectric matrix at one q-point with its ground state (10 atoms, 4 k-points, 1,063 empty bands, 150 eV screening cutoff): 12 s on 16 vCPUs (Intel Xeon).", "Our DFT code, DD-RSH-CAM single point (10 atoms, 50 k-points): 11 s on 16 vCPUs (AMD EPYC).", "Our DFT code, DD-RSH-CAM's screened stand-in single point with band energies (10 atoms, 50 k-points, bands at 3 k-points): 86 s on 16 vCPUs (Intel Xeon).", "Our DFT code, r²SCAN single point (10 atoms, 98 k-points): 8 s on 4 vCPUs (Intel Xeon).", "Our DFT code, HSE06 single point with band energies (10 atoms, 50 k-points, bands at 3 k-points): 33 s on 16 vCPUs (AMD EPYC).", "Our DFT code, r²SCAN single point with band energies (10 atoms, 196 k-points, bands at 4 k-points): 16 s on 4 vCPUs (AMD EPYC).", "Our DFT code, r²SCAN DFPT Γ-point phonons, permittivity and Born charges with their ground state (10 atoms, 98 k-points, further k-points of its own for the field's response): 20 s on 16 vCPUs (AMD EPYC).", "pydefect, finite-size charge corrections, 23 runs: 2 to 4 s each on 4 vCPUs (AMD EPYC), summing to 53 s.", "Our DFT code, DD-RSH-CAM single point of a supercell, 4 runs (60 atoms, 1 k-point): from 2.5 min to 9.8 min (spin-polarised) on 4 vCPUs (Intel Xeon), summing to 23 min.", "Its runs, timed or not, include those on the perfect crystal, and the semilocal search for the defect's structures."]}}